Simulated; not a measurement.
{"formula": "ScPO4", "space_group": "I4_1/amd", "property": "band gap under pressure", "method": {"name": "r²SCAN, from cells of slightly less and more volume with the shape and atoms relaxed, at 0 K", "program": "dft", "known_error": "In our tests of r²SCAN on nine mostly stiff crystals without moments, the gap's dE/d ln V was on average 1.0 eV from the measured one and its dE/dP 7 meV per GPa, though a soft crystal's error per GPa can be many times that."}, "notes": ["The remaining notes are on the crystal's structure and ground state.", "The gap in r²SCAN is typically 20 to 30% too narrow, by our tests."], "structure": {"origin_choice": 2, "cell": {"a": 6.591, "c": 5.793}, "sites": [["Sc", "4a", 0, 0.75, 0.125], ["P", "4b", 0, 0.25, 0.375], ["O", "16h", 0, 0.0698, 0.2066]], "relaxed_in": "r²SCAN", "starting_structure": "a measured one from the Crystallography Open Database"}, "values": {"gap_slope_with_pressure_meV_per_GPa": 33.7, "gap_slope_with_log_volume_eV": -5.57, "least_direct_gap_slope_with_log_volume_eV": -6.97, "hydrostatic_bulk_modulus_GPa": 165}, "ground_state": {"method": "r²SCAN", "program": "dft", "energy_above_hull_meV_per_atom": 0, "band_gap_eV": 5.19, "magnetic_order": "none"}, "notes_on_the_results": {"notes": ["With 2% less and more volume (steps of 0.02 in ln V), and the shape and atoms relaxed, the pressure changes by +3.52 and −3.10 GPa, which is a bulk modulus of 165 GPa. Each 1% of volume changes a by 0.43% and c by 0.13%.", "The r²SCAN gap changes by +111 meV when squeezed and by −112 meV when stretched, so dE/d ln V is −5.57 eV and dE/dP is 33.7 meV per GPa.", "The least direct gap changes by +141 meV when squeezed and by −138 meV when stretched, so its dE/d ln V is −6.97 eV and its dE/dP is 42.1 meV per GPa."]}, "run_times": {"this_property": ["r²SCAN relaxation in a fixed cell, 5 runs (12 atoms, 7×7×7 k-mesh): from 6 s (2 steps) to 13 s (3 steps) on 16 vCPUs (AMD EPYC), summing to 46 s.", "r²SCAN single point with band energies, 3 runs (12 atoms): from 5 s (72 k-points, bands at 38 k-points) to 6 s (4×4×4 k-mesh, bands at 39 k-points) on 4 vCPUs (AMD EPYC), summing to 17 s.", "Together these used 13 vCPU-minutes."]}}